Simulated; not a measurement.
{"formula": "Ag6Zn6Ga", "space_group": "P6/mmm", "property": "electric field gradients and quadrupole couplings", "method": {"name": "r²SCAN", "program": "dft", "known_error": "In our tests on 74 crystals, 83 quadrupole couplings of various elements lay typically 10% from the measured ones, and within 25% four times in five, though small ones can be far off."}, "notes": ["The gradients are for atoms at rest. Vzz is the tensor's principal value of largest size. A coupling is the size of eQVzz/h, for the isotope's tabulated quadrupole moment Q (Stone, IAEA, INDC(NDS)-0833, 2021). A site's number counts its element's sites in the structure's order."], "caution": "Some of these results are doubtful; see the notes after them.", "values": {"sites": {"Ag1": {"Vzz_1e21_V_per_m2": -3.97, "asymmetry": 0.0}, "Ag2": {"Vzz_1e21_V_per_m2": -1.35, "asymmetry": 0.0}, "Ag3": {"Vzz_1e21_V_per_m2": 3.88, "asymmetry": 0.0}, "Zn": {"Vzz_1e21_V_per_m2": -3.3, "asymmetry": 0.07, "isotope": "67Zn", "quadrupole_coupling_size_MHz": 9.74, "highest_NQR_line_MHz": 2.92}, "Ga": {"Vzz_1e21_V_per_m2": 7.01, "asymmetry": 0.0, "Vzz_axis": "along c", "isotope": "69Ga", "quadrupole_coupling_size_MHz": 29.0, "highest_NQR_line_MHz": 14.5}}}, "structure": {"cell": {"a": 5.09, "c": 9.41}, "sites": [["Ag", "2c", "1/3", "2/3", 0], ["Ag", "2d", "1/3", "2/3", 0.5], ["Ag", "2e", 0, 0, 0.3557], ["Zn", "6i", 0.5, 0, 0.2473], ["Ga", "1a", 0, 0, 0]], "relaxed_in": "r²SCAN", "starting_structure": "a calculated one from the Alexandria database"}, "ground_state": {"method": "r²SCAN", "program": "dft", "energy_above_hull_meV_per_atom": 57, "magnetic_order": "none"}, "notes_on_the_results": {"notes": ["By Löwdin's projections, Ga's p orbital along the axis of Vzz holds 0.80 electrons, and the two across it 0.92 each on average. These counts move charge from anions to cations, so they compare only between sites with like neighbours, and to about 0.03 electron. In our tests an imbalance of under 0.2 electron followed the gradient poorly.", "At Ag1, Ag2, Ag3 and Zn, a coarser mesh of k-points may change the gradient by up to a quarter, or by 0.04 × 10²¹ V/m² where it is small."]}, "run_times": {"this_property": ["r²SCAN single point with electric field gradients (13 atoms, 1,183 k-points): 16 s on 16 vCPUs (Intel Xeon).", "r²SCAN single point with electric field gradients (13 atoms, 600 k-points): 58 s on 4 vCPUs (Intel Xeon).", "r²SCAN single point (13 atoms, 600 k-points): 78 s on 4 vCPUs (Intel Xeon).", "Together these used 13 vCPU-minutes."]}}